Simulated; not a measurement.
{"material": "amorphous Sb₅₈Se₂₂Te₂₀", "family": "selector and phase-change alloys", "design": {"base": "Sb", "second": "Te", "second_percent": 20, "third": "Se", "third_percent": 22, "fourth": null, "fourth_percent": 0}, "nominal_atomic_percent": {"Sb": 58.0, "Se": 22.0, "Te": 20.0}, "method": "One cell of this glass, which learned potentials quenched from the melt and DFT then relaxed. One cell's values scatter about the glass's. The melts were cooled under a load, which was chosen to bring six trial glasses near their measured densities. So fast a quench leaves more disorder than a real glass has, and the composition may really crystallise or unmix. VASP then calculated the cells in r²SCAN+rVV10 at one k-point, without spin. A cell counts as relaxed if no force is over 0.15 eV/Å. A learned potential proposes how the ions follow a strain or a field, and directions in which it slides are pinned. That can leave one cell's modulus a fifth too high. The moduli are Voigt's averages, an upper bound. Neighbours are counted within 0.4 Å of the sum of their covalent radii but not across four-membered rings, and their means are over the atoms. The mean bond length averages each kind of bond's median. The formation energy is from the elements' crystals and molecules, whose runs had their own cutoff and k-meshes, with no correction. The electrons' responses are plain r²SCAN's. The spectrum is of independent electrons on a finer mesh, with the empty bands raised by HSE06's shift. Tauc's line is fitted where α is 100,000 to 400,000 per cm. The index is at 1550 nm, from that spectrum alone. The index leaves out the defects' absorption, below the Tauc gap or under 0.25 eV in r²SCAN. A nearly gapless cell's index can be a fifth from the others'.", "check_against_measurements": {"summary": "Against measurements on chalcogenide films and glasses, this method's mean error, and its root-mean-square error in a change, were: density 3% low and 4% (32 cases, and 1 with no value); Young's modulus 14% low and 20% (32 cases); index 7% high and 11% (18 cases); dielectric constant κ 4% high and 24% (8 cases, and 2 with no value); Tauc gap 22% low and 29% (27 cases). Over amorphous materials of all sorts, they were 1% high and 2% for 50 bond lengths, and 1% high and 13% for 53 coordination numbers. Between like materials the Tauc gap did no better than predicting no change. There were too few cases to judge dielectric constant κ. No formation energy or thermal conductivity was compared.", "properties": {"density": {"bar": "met", "least_change_taken_as_resolved": "10%"}, "Young's modulus": {"bar": "missed, with an error in a change of 20%, against a bar of 13% and 44% for predicting no change", "least_change_taken_as_resolved": "22%"}, "refractive index": {"bar": "missed, with an error in a change of 11%, against a bar of 3.5% and 22% for predicting no change", "least_change_taken_as_resolved": "13%"}, "mean bond length": {"bar": "missed, with an error in a change of 2.7% among films, against a bar of 2% and 22% for predicting no change", "least_change_taken_as_resolved": "4%"}, "mean coordination number": {"bar": "missed, with an error in a change of 13% (15% among films), against a bar of 10% and 69% for predicting no change", "least_change_taken_as_resolved": "17%"}}, "failed": {"Tauc gap, between like materials": "an error in a change of 29%, against a bar of 9% and 24% for predicting no change"}}, "atoms_in_the_cell": {"Sb": 58, "Se": 22, "Te": 20}, "density_g_per_cm3": 5.779, "youngs_modulus_gpa": 23.474, "mean_coordination": 2.72, "mean_bond_length_angstrom": 2.811, "formation_energy_ev_per_atom": -0.027, "refractive_index": 4.896, "tauc_gap_ev": 0.645, "bulk_modulus_gpa": 18.368, "shear_modulus_gpa": 9.119, "hse06_gap_between_levels_at_gamma_ev": 0.998, "failures": ["It gave no response to a field. Its Born charges missed their sum rule by over 0.1 e an atom, as a stalled run's can, and it is left out."], "structure_from_the_learned_potential": {"cubic_cell_side_angstrom": 14.59, "positions_angstrom": {"Sb": [[10.609, 6.794, 13.016], [5.63, 0.08, 3.075], [4.877, 13.136, 11.008], [9.664, 8.504, 4.657], [4.8, 4.486, 12.984], [11.201, 2.239, 3.587], [9.539, 1.997, 11.95], [10.793, 9.907, 2.389], [0.298, 7.979, 3.271], [1.113, 1.213, 12.101], [2.873, 8.601, 4.48], [1.138, 13.321, 13.648], [13.018, 7.512, 9.441], [4.621, 12.765, 6.666], [8.065, 9.181, 9.655], [6.23, 1.967, 8.576], [1.425, 6.186, 9.822], [8.413, 11.323, 13.188], [11.609, 1.476, 6.357], [1.287, 4.555, 4.973], [9.099, 4.112, 5.344], [2.055, 0.537, 9.46], [2.436, 2.31, 1.203], [5.321, 2.295, 4.856], [13.664, 3.517, 9.201], [6.906, 7.678, 4.059], [3.711, 10.713, 2.761], [11.689, 10.901, 7.508], [0.307, 5.23, 12.452], [1.715, 9.809, 0.904], [14.395, 8.006, 13.35], [9.57, 5.749, 1.822], [3.461, 7.809, 11.147], [12.227, 0.973, 9.412], [3.311, 4.159, 8.934], [9.39, 13.377, 5.183], [0.104, 12.051, 1.981], [9.033, 12.179, 2.529], [4.616, 8.103, 0.48], [2.951, 11.042, 13.205], [1.592, 7.936, 7.32], [13.655, 10.418, 4.194], [2.243, 13.003, 3.768], [12.658, 14.498, 2.56], [13.113, 12.367, 11.66], [12.132, 8.906, 11.798], [5.869, 7.871, 8.127], [6.443, 1.342, 14.449], [14.065, 6.773, 5.748], [4.235, 6.54, 2.893], [10.618, 13.685, 0.66], [6.473, 9.824, 1.925], [9.832, 5.487, 9.11], [8.223, 14.478, 8.811], [6.5, 12.203, 8.807], [12.86, 0.623, 12.176], [13.263, 4.274, 0.867], [14.374, 0.692, 6.162]], "Se": [[5.072, 3.033, 1.352], [10.694, 3.594, 0.733], [7.738, 3.329, 13.322], [8.456, 6.863, 10.938], [6.428, 12.793, 4.72], [8.158, 14.372, 11.456], [0.882, 2.821, 7.319], [8.909, 2.974, 9.628], [7.955, 5.63, 7.186], [14.403, 9.552, 8.615], [4.64, 1.186, 10.713], [7.6, 4.66, 3.268], [2.688, 12.616, 9.613], [3.959, 9.384, 9.024], [10.888, 6.263, 4.061], [7.76, 1.874, 5.993], [2.741, 6.011, 13.512], [9.185, 11.17, 6.573], [14.165, 14.03, 8.518], [13.227, 3.894, 3.503], [1.461, 9.604, 11.588], [4.319, 0.853, 6.891]], "Te": [[11.942, 4.578, 11.686], [6.391, 9.918, 11.819], [5.862, 9.594, 5.896], [10.797, 12.105, 9.946], [6.249, 12.344, 0.035], [12.226, 13.088, 5.371], [10.796, 8.1, 7.755], [6.6, 6.315, 14.149], [12.149, 11.461, 14.201], [1.682, 5.33, 2.12], [3.733, 5.54, 6.459], [2.291, 1.773, 3.939], [12.408, 7.149, 0.838], [8.948, 9.016, 0.292], [1.106, 11.44, 5.949], [14.081, 1.347, 0.604], [12.011, 4.266, 7.041], [8.173, 1.04, 2.13], [3.272, 14.066, 0.689], [5.477, 5.406, 10.287]]}}, "structure_relaxed_by_dft": {"cubic_cell_side_angstrom": 14.83, "positions_angstrom": {"Sb": [[10.776, 6.76, 13.152], [5.731, 0.156, 3.154], [4.991, 13.326, 11.196], [9.53, 8.653, 4.571], [4.903, 4.377, 13.343], [11.429, 2.263, 3.648], [9.734, 2.062, 12.015], [10.831, 10.093, 2.349], [0.411, 8.213, 3.132], [1.131, 1.07, 12.094], [3.043, 8.701, 4.367], [1.182, 13.477, 13.733], [13.096, 7.653, 9.452], [4.857, 12.669, 6.688], [8.313, 9.356, 9.815], [6.178, 1.952, 8.645], [1.468, 6.318, 9.945], [8.54, 11.513, 13.444], [12.021, 1.651, 6.429], [1.13, 4.858, 5.404], [9.233, 4.167, 5.59], [2.066, 0.065, 9.514], [2.185, 2.56, 1.312], [5.342, 2.374, 4.978], [13.999, 3.23, 9.498], [6.931, 7.265, 4.46], [3.79, 10.897, 2.686], [11.786, 11.15, 7.725], [0.541, 5.262, 12.485], [1.82, 10.075, 0.799], [14.705, 8.011, 13.411], [9.91, 6.016, 1.859], [3.56, 7.684, 11.428], [12.403, 0.751, 9.55], [3.376, 4.31, 9.029], [9.633, 13.646, 5.222], [0.153, 12.322, 1.838], [9.244, 12.5, 2.554], [4.723, 8.251, 0.324], [2.971, 11.215, 13.233], [1.445, 8.982, 7.218], [13.944, 10.623, 4.005], [2.499, 13.576, 3.287], [13.147, 0.062, 2.689], [13.275, 12.449, 11.937], [12.356, 8.856, 11.957], [6.026, 8.127, 8.314], [6.813, 1.405, 14.729], [14.374, 7.349, 5.739], [4.553, 6.758, 2.798], [10.999, 14.054, 0.845], [6.44, 10.016, 1.804], [10.109, 5.496, 9.324], [8.233, 14.735, 8.947], [6.624, 12.383, 8.98], [13.125, 0.503, 12.31], [13.453, 4.486, 1.075], [14.671, 0.54, 6.343]], "Se": [[5.231, 3.086, 1.066], [10.901, 3.726, 0.937], [8.069, 3.378, 13.563], [8.686, 6.991, 11.044], [6.552, 13.031, 4.693], [8.146, 14.72, 11.569], [1.072, 2.444, 7.859], [9.002, 3.114, 9.754], [8.193, 5.684, 7.423], [14.363, 9.847, 8.933], [4.509, 1.068, 10.714], [7.656, 4.843, 3.591], [2.776, 12.397, 10.084], [4.159, 9.428, 9.564], [10.951, 6.487, 4.238], [7.744, 1.987, 6.134], [2.739, 5.712, 14.04], [9.289, 11.582, 6.775], [14.263, 13.968, 8.613], [13.314, 4.059, 3.66], [1.358, 9.612, 11.816], [4.435, 0.866, 6.929]], "Te": [[12.099, 4.509, 11.982], [6.602, 10.066, 11.98], [5.763, 9.892, 6.081], [10.911, 12.182, 10.266], [6.251, 12.345, 0.124], [12.459, 13.346, 5.214], [10.857, 8.427, 7.794], [6.667, 6.368, 14.318], [12.311, 11.749, 14.557], [1.623, 5.219, 2.545], [3.685, 5.69, 6.555], [2.144, 1.733, 3.988], [12.366, 7.343, 0.852], [9.098, 9.199, 0.16], [1.022, 11.517, 5.961], [14.341, 1.678, 0.486], [12.583, 4.324, 7.291], [8.278, 1.235, 2.336], [3.236, 14.43, 0.645], [5.514, 5.596, 10.42]]}}, "run_times": ["melt and quench on a learned NEP in LAMMPS, and an anneal on PET-MAD-S 1.6, 6 runs (100 atoms): 887 to 1,460 s each on 4 vCPUs (AMD EPYC).", "r²SCAN+rVV10 relaxation in VASP, 6 runs (100 atoms): 766 to 1,799 s each on 16 vCPUs (AMD EPYC, Intel Xeon).", "r²SCAN response to a field in VASP, with no result, 3 runs: 121 to 11,056 s each on 16 vCPUs (AMD EPYC).", "r²SCAN+rVV10 elastic constants in VASP, 6 runs (100 atoms): 1,102 to 1,666 s each on 16 vCPUs (AMD EPYC, Intel Xeon).", "HSE06 levels in VASP, 4 runs (100 atoms): 157 to 254 s each on 16 vCPUs (AMD EPYC, Intel Xeon).", "r²SCAN optical spectrum in VASP, 4 runs (100 atoms): 537 to 989 s each on 16 vCPUs (AMD EPYC, Intel Xeon).", "r²SCAN response to a field in VASP (100 atoms): 5,670 s on 16 vCPUs (AMD EPYC)."]}